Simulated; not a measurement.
{"formula": "SrNbO3", "space_group": "Imma", "property": "orbital make-up of the electronic states", "method": {"name": "r²SCAN, with Löwdin's projections of the states", "program": "our DFT code", "known_error": "In our tests on 61 crystals, our DFT code and VASP agreed within 0.05 eV on a centre and 1 point on a share nine times in ten, but another choice of orbitals often changes a share by 10 to 60% of itself, and typically moves a centre by 0.1 eV, or by 0.3 for an early metal's d and 0.7 for a metal's p."}, "notes": ["Our DFT code projects the states on free atoms' orbitals, made orthogonal by Löwdin's method, and our own script averages over energy, so counts and shares are approximate.", "A shell's centre is the mean energy of the middle 80% of its filled states, over all its element's atoms, and its marks are the means around their 10% and 90% points. Its count includes its share of the bonds, so a formally empty shell has one too.", "What a shell has below the lowest energy that is counted, as in the 2s bands of N, O and F, is left out, so its count can be short.", "Energies are from the Fermi level, and states are counted down to −12 eV. A shell may have gaps between its marks, so its centre is a mean and needn't be a level. Weight in a distant band can pull a mark far out, and the centre too.", "Densities of states are of both spins, and are converged to about 5%, except beside narrow peaks and in dips. Those at the Fermi level are averaged over about 0.1 eV, so beside a steep edge they take in its tail.", "The rest of the states lies in shells that aren't named, such as most elements' outer s, or in no orbital, as between the atoms. Most metals' empty p shells aren't projected on, so their neighbours' counts and shares take in part of that weight.", "The empty d shell of Sr is projected on for the shares, and not for the counts.", "The d shell of Sr is wide enough to take in part of the neighbours' states, so its weight at the Fermi level can be too high.", "The remaining notes are on the crystal's structure and ground state.", "A measured crystal that otherwise matches it is reported with a distortion to a lower symmetry, which the calculated one lacks."], "values": {"filled_shells": {"Nb 4d": {"electrons_per_atom": 3.0, "centre_eV": -5.55, "lower_mark_eV": -8.3, "upper_mark_eV": -0.3}, "O 2p": {"electrons_per_atom": 5.0, "centre_eV": -6.14, "lower_mark_eV": -8.0, "upper_mark_eV": -4.7}}, "states_at_the_fermi_level_per_eV_per_atom": 0.25, "mean_states_per_eV_per_atom_in_ranges_from_the_fermi_level": {"−1.5 to 0 eV": 0.13, "−0.3 to 0 eV": 0.23, "0 to 0.3 eV": 0.29, "0 to 1.5 eV": 0.47}, "shares_at_the_fermi_level_percent": {"Nb 4d": 81, "O 2p": 13, "Sr 4d": 3, "the rest": 2}, "states_at_the_fermi_level_per_eV_per_atom_of_its_element": {"Sr 4d": 0.042, "Nb 4d": 1.0, "O 2p": 0.055}}, "structure": {"cell": {"a": 5.696, "b": 8.038, "c": 5.721}, "sites": [["Sr", "4e", 0, 0.25, 0.498], ["Nb", "4a", 0, 0, 0], ["O", "4e", 0, 0.25, 0.958], ["O", "8g", 0.25, 0.0217, 0.25]], "relaxed_in": "r²SCAN", "starting_structure": "a calculated one from the Open Quantum Materials Database"}, "ground_state": {"method": "r²SCAN", "program": "our DFT code", "energy_above_hull_meV_per_atom": 1, "magnetic_order": "none"}, "notes_on_the_results": {"notes": ["Within 1.5 eV of the Fermi level the density of states, per eV and atom and averaged over about 0.1 eV, is highest (0.73) at +1.40 eV. Unaveraged, it is under 0.002, as in a gap or a very light band, from about −4.18 to −1.18 eV."]}, "run_times": {"this_property": ["Our DFT code, r²SCAN single point with density of states, 2 runs (10 atoms, 9×9×9 k-mesh, 16×16×16 k-mesh for the density of states): 23 to 28 s each on 16 vCPUs (AMD EPYC).", "Of these, the runs added for the analysis of the shells (methods run: r²SCAN) used 7.5 vCPU-minutes.", "Of these, the runs added for the analysis of the Fermi level (methods run: r²SCAN) used 6.1 vCPU-minutes.", "A calculation may also rest on runs that weren't added for it."]}}